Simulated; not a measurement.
{"formula": "BaLaCuTeSeS", "space_group": "Pnma", "property": "Bader charges", "method": {"name": "r²SCAN+rVV10, with Bader's analysis of the density", "program": "our DFT code", "known_error": "In our tests on over 100 crystals, our DFT code's and VASP's mean charges of an element differed by 0.01 e in the median, and by about 0.3 e at most, in perchlorates, where our DFT code's match a calculation with all the electrons."}, "notes": ["A Bader charge is not an oxidation state: in a salt it's usually smaller, and in an alloy it also counts how the atoms share the space.", "Our own script averages the atoms' charges, and gives any maximum of the density on a bond between two like atoms of a non-metal or metalloid to those atoms.", "The values leave out spin–orbit coupling.", "The remaining notes are on the crystal's structure and ground state.", "r²SCAN+rVV10 puts Cu's and Ag's filled d levels too high, so such a compound's gap is typically 0.6 to 1.1 eV too narrow, and can close."], "caution": "The crystal's structure or ground state is in some doubt; see the notes after the results.", "structure": {"cell": {"a": 11.739, "b": 4.419, "c": 12.451}, "sites": [["Ba", "4c", 0.208, 0.25, 0.0163], ["La", "4c", 0.0135, 0.25, 0.6866], ["Cu", "4c", 0.2452, 0.25, 0.2874], ["Te", "4c", 0.4494, 0.25, 0.3663], ["Se", "4c", 0.1028, 0.25, 0.4359], ["S", "4c", 0.2715, 0.25, 0.706]], "relaxed_in": "r²SCAN+rVV10", "starting_structure": "a calculated one from the Open Quantum Materials Database"}, "values": {"mean_charges_e": {"Ba": 1.4, "La": 1.81, "Cu": 0.33, "Te": -1.09, "Se": -1.22, "S": -1.23}, "mean_basin_volumes_Å3": {"Ba": 26.1, "La": 22.2, "Cu": 14.9, "Te": 38.9, "Se": 31.6, "S": 27.8}}, "ground_state": {"method": "r²SCAN+rVV10", "program": "our DFT code", "energy_above_hull_meV_per_atom": 70, "magnetic_order": "none"}, "notes_on_the_results": {"notes": ["The remaining notes are on the crystal's structure and ground state.", "Started from a learned potential's guess instead, DFT relaxes the crystal into another form, with space group Pnma and 27.81 Å³ per atom, which is 42 meV per atom lower, and which the energy above the hull doesn't count."]}, "run_times": {"this_property": ["Our DFT code, r²SCAN+rVV10 single point with Bader charges (24 atoms, 72 k-points): 26 s on 16 vCPUs (AMD EPYC)."]}}